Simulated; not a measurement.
{"formula": "Rb2Au2Sn", "space_group": "C2/c", "property": "plasma frequency and Fermi velocity", "method": {"name": "r²SCAN", "program": "Our DFT code and BoltzTraP2 26.3.1", "known_error": "In our tests on 28 metals, its plasma frequencies missed the measured ones by 13% in the median and were mostly too high, most of all in the magnets Fe and FeSn, at 1.7 and 2.6 times the measured."}, "notes": ["BoltzTraP2 interpolated the bands from 533 irreducible k-points. The sums over the Fermi surface are at 300 K, without spin–orbit coupling. The plasma frequency is Drude's, unscreened. All electrons are taken to have one mean free path λ, which isn't calculated. Correlations that make electrons heavier are left out."], "caution": "The crystal's structure or ground state is in some doubt; see the notes after the results.", "values": {"plasma_frequency_eV": 2.45, "rms_fermi_velocity_1e5_m_per_s": 5.92, "resistivity_times_mean_free_path_1e-16_ohm_m2": 51.2, "lowest_plasma_frequency_eV": 1.96, "highest_plasma_frequency_eV": 3.1, "resistivity_times_mean_free_path_along_best_axis_1e-16_ohm_m2": 35.8, "resistivity_times_mean_free_path_along_worst_axis_1e-16_ohm_m2": 68.2}, "structure": {"cell": {"a": 11.243, "b": 7.143, "c": 8.069, "beta": 99.99}, "sites": [["Rb", "8f", 0.1442, 0.1229, 0.126], ["Au", "8f", 0.1391, 0.3514, 0.4993], ["Sn", "4e", 0, 0.5745, 0.25]], "relaxed_in": "r²SCAN", "starting_structure": "a calculated one from the Alexandria database"}, "ground_state": {"method": "r²SCAN", "program": "our DFT code", "energy_above_hull_meV_per_atom": 76, "magnetic_order": "none"}, "repeats": [{"of": "a sum over the Fermi surface", "report": ["Fermi surface at 300 K, on the structure that our DFT code relaxed, by BoltzTraP2 on VASP's bands in r²SCAN without spin–orbit coupling.", "The plasma frequency is 3.08 eV at 6° from [10−1], 2.12 at 13° from [101] and 1.95 along b, with a root mean square of 2.44. The root-mean-square velocity is 5.90 × 10⁵ m/s. On its own k-mesh and at 300 K, this sum has 0.21 states per eV and atom at the Fermi level.", "With one mean free path for all electrons, the resistivity times that path is 36.1 × 10⁻¹⁶ Ω m² along [10−1], 63.0 at 18° from [101] and 68.5 along b, with a harmonic mean of 51.6.", "Each run chooses its own uniform k-mesh, which here has 1,960 points, so part of any difference from another run may be the mesh's."], "run_times": {"this_calculation": ["BoltzTraP2, band interpolation and Boltzmann transport, 3 runs (10 atoms, 4 bands): from 2 s (72 irreducible k-points) to 4 s (533 irreducible k-points) on 4 vCPUs, summing to 8 s."]}}], "notes_on_the_results": {"notes": ["The plasma frequency is 3.10 eV at 6° from [10−1], 2.13 at 13° from [101] and 1.96 along b, with a root mean square of 2.45. On their own k-mesh, these sums have 0.21 states per eV and atom at the Fermi level.", "The resistivity times λ is 35.8 × 10⁻¹⁶ Ω m² along [10−1], 62.7 at 18° from [101] and 68.2 along b, with a harmonic mean of 51.2.", "The remaining notes are on the crystal's structure and ground state.", "The crystal lies 76 meV per atom above another structure of this formula, one from our own calculations in space group Cc."]}, "run_times": {"this_property": ["Our DFT code, r²SCAN single point with band energies, 5 runs (10 atoms, 144 k-points): from 16 s (bands at 72 k-points) to 33 s (bands at 320 k-points) on 16 vCPUs (Intel Xeon), summing to 1.9 min.", "BoltzTraP2, band interpolation and Boltzmann transport, 3 runs (10 atoms, 4 bands): from 2 s (72 irreducible k-points) to 3 s (533 irreducible k-points) on 4 vCPUs (AMD EPYC), summing to 8 s.", "Together these used 31 vCPU-minutes."]}}